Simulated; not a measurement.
{"formula": "NiIrAu", "space_group": "P4/nmm", "property": "relaxed structure and formation energy", "method": {"name": "r²SCAN", "program": "our DFT code", "known_error": "On magnetic metals in our tests, it missed measured formation enthalpies by 0.08 eV per atom and volumes by 2% on average. Its competing phases and elements may have used any of our builds. Put on one zero, their energies agreed within 0.13 meV per atom in nine of ten, but about one magnetic run in fifty ended in another state."}, "notes": ["A learned potential took the relaxation's first steps, and DFT finished it. No distortion of lower symmetry was looked for, except any that an order of spins or orbitals brings, so the crystal may be unstable against one.", "The values with spin–orbit coupling rest on a further run, with no atom moved and the spins started along c. All the others leave it out. In our tests on six compounds, our DFT code and VASP differed by 0.01 eV per atom on average in the coupling's effect on the formation energy.", "The hull is built from a list of measured and predicted phases of these elements, in the same method. Most of those were relaxed by a learned potential and then loosely by DFT, which in a few left the potential's cell as it was.", "In our tests the cohesive energies of 22 transition metals missed by 0.4 eV per atom on average, and a compound carries its elements' errors in proportion.", "The states at the Fermi level are averaged over about 0.1 eV.", "The formation energy is relative to ferromagnetic fcc Ni, fcc Ir and fcc Au.", "Our list of phases has no other structure of this formula, so none was compared.", "r²SCAN can give a metal moments that are too large, or that the real one lacks, and can choose the wrong order."], "structure": {"origin_choice": 2, "cell": {"a": 2.735, "c": 11.349}, "sites": [["Ni", "2c", 0.25, 0.25, 0.2316], ["Ir", "2c", 0.25, 0.25, 0.9173], ["Au", "2c", 0.25, 0.25, 0.6015]], "relaxed_in": "r²SCAN", "before_relaxation": {"source": "a calculated one from the Alexandria database", "space_group": "P4/nmm", "origin_choice": 2, "cell": {"a": 2.758, "c": 11.465}, "sites": [["Ni", "2c", 0.25, 0.25, 0.2314], ["Ir", "2c", 0.25, 0.25, 0.9184], ["Au", "2c", 0.25, 0.25, 0.6011]]}}, "values": {"formation_energy_eV_per_atom": 0.054, "energy_above_hull_meV_per_atom": 68, "cohesive_energy_eV_per_atom": 5.01, "band_gap_eV": 0.0, "states_at_fermi_level_per_eV_per_atom": 0.77, "unenhanced_sommerfeld_coefficient_mJ_per_K2_per_mol_of_atoms": 1.82, "density_g_per_cm3": 17.53, "volume_Å3_per_atom": 14.15, "magnetic_order": "antiferromagnetic", "kind_of_order_is_decided_in_this_method": true, "net_moment_μB_per_formula_unit": 0.0, "formation_energy_with_spin_orbit_eV_per_atom": 0.04, "band_gap_with_spin_orbit_eV": 0.0, "states_at_fermi_level_with_spin_orbit_per_eV_per_atom": 0.76, "dimensions_of_bonding": 3, "is_polar": false, "nearest_neighbours_Å": {"Ni–Ir": 2.57, "Ni–Au": 2.71}, "neighbours": {"Ni": "4 Ir at 2.57 Å, 4 Au at 2.71 Å and 4 Ni at 2.73 Å [cuboctahedron]", "Ir": "4 Ni at 2.57 Å and 8 Ir (4 at 2.69 and 4 at 2.73 Å) [cuboctahedron]", "Au": "4 Ni at 2.71 Å and 8 Au (4 at 2.73 and 4 at 3.01 Å) [cuboctahedron]"}, "shortest_distances_of_other_pairs_Å": {"Ir–Au": 3.58}, "lowest_mixture_of_other_formulas": [{"formula": "NiIr", "space_group": "I4_1/amd", "share_of_atoms": 0.667, "formation_energy_eV_per_atom": -0.021, "structure_is_from": "Alexandria"}, {"formula": "Au", "share_of_atoms": 0.333}], "energy_above_that_mixture_meV_per_atom": 68}, "run_times": {"relaxation_and_ground_state": ["The learned potential PET-OMat, first guess at the structure, which DFT may not use (6 atoms): 6 s on 4 vCPUs (AMD EPYC).", "Our DFT code, r²SCAN single point, 9 runs: from 9 s (6 atoms, 512 k-points, light settings) to 28 s (12 atoms, 256 k-points, spin-polarised, light settings) on 4 vCPUs (AMD EPYC), summing to 2.9 min.", "Our DFT code, r²SCAN single point, 3 runs (spin-polarised): from 12 s (12 atoms, 648 k-points) to 72 s (24 atoms, 200 k-points, light settings) on 16 vCPUs (AMD EPYC), summing to 2.0 min.", "Our DFT code, r²SCAN relaxation, 2 runs (spin-polarised): 10 s (6 atoms, 484 k-points, 5 steps) and 11 s (12 atoms, 242 k-points, 4 steps) on 16 vCPUs (AMD EPYC).", "Our DFT code, r²SCAN single point, 2 runs (12 atoms, 256 k-points, spin-polarised, light settings): 39 to 73 s each on 16 vCPUs (AMD EPYC).", "Our DFT code, r²SCAN single point with band energies (12 atoms, 648 k-points, bands at 147 k-points, spin-polarised): 35 s on 16 vCPUs (AMD EPYC).", "Our DFT code, r²SCAN single point with density of states (12 atoms, 162 k-points, 1,296-point k-mesh for the density of states, spin-polarised): 20 s on 16 vCPUs (AMD EPYC).", "Our DFT code, r²SCAN+SOC single point with density of states (12 atoms, 162 k-points, 1,296-point k-mesh for the density of states): 71 s on 16 vCPUs (AMD EPYC).", "Together these used 1.9 vCPU-hours."]}}